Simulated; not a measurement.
{"formula": "CaLaPd5Sb2", "space_group": "P4/mmm", "property": "electric field gradients and quadrupole couplings", "method": {"name": "r²SCAN", "program": "our DFT code", "known_error": "In our tests on 74 crystals, 83 quadrupole couplings of various elements lay typically 10% from the measured ones, and within 25% four times in five, though small ones can be far off."}, "notes": ["The gradients are for atoms at rest. Vzz is the tensor's principal value of largest size. A coupling is the size of eQVzz/h, for the isotope's tabulated quadrupole moment Q (Stone, IAEA, INDC(NDS)-0833, 2021). A site's number counts its element's sites in the structure's order.", "Spin–orbit coupling is left out, which can move the gradients at and beside Sb. In our tests it moved some heavy elements' by next to nothing, and Bi's in Bi₂Se₃ by over half."], "caution": "Some of these results are doubtful; see the notes after them.", "values": {"sites": {"Ca": {"Vzz_1e21_V_per_m2": 1.29, "asymmetry": 0.0, "isotope": "43Ca", "quadrupole_coupling_size_MHz": 1.28, "highest_NQR_line_MHz": 0.273}, "La": {"Vzz_1e21_V_per_m2": -3.89, "asymmetry": 0.0, "isotope": "139La", "quadrupole_coupling_size_MHz": 19.4, "highest_NQR_line_MHz": 4.16}, "Pd1": {"Vzz_1e21_V_per_m2": null}, "Pd2": {"Vzz_1e21_V_per_m2": -5.94, "asymmetry": 0.83, "isotope": "105Pd", "quadrupole_coupling_size_MHz": 94.8, "highest_NQR_line_MHz": 25.8}, "Sb": {"Vzz_1e21_V_per_m2": 21.3, "asymmetry": 0.0, "Vzz_axis": "along c (towards a neighbouring Sb)", "isotope": "121Sb", "quadrupole_coupling_size_MHz": 279, "highest_NQR_line_MHz": 83.8}}}, "structure": {"cell": {"a": 4.626, "c": 8.698}, "sites": [["Ca", "1a", 0, 0, 0], ["La", "1b", 0, 0, 0.5], ["Pd", "1c", 0.5, 0.5, 0], ["Pd", "4i", 0, 0.5, 0.2027], ["Sb", "2h", 0.5, 0.5, 0.3346]], "relaxed_in": "r²SCAN", "starting_structure": "a calculated one from the Alexandria database"}, "ground_state": {"method": "r²SCAN", "program": "our DFT code", "energy_above_hull_meV_per_atom": 102, "magnetic_order": "none"}, "notes_on_the_results": {"notes": ["In 10²¹ V/m², Vzz comes out as +0.36 (asymmetry 0.00) at Pd1. That isn't given as a value, since it changes much with the k-points.", "By Löwdin's projections, Sb's p orbital along the axis of Vzz holds 1.03 electrons, and the two across it 1.26 each on average. These counts move charge from anions to cations, so they compare only between sites with like neighbours, and to about 0.03 electron. In our tests such counts followed large changes of a gradient, but not always those of about 10%.", "The gradient at Pd2 is what is left of large parts that cancel. In our repeats of gradients over 0.3 × 10²¹ V/m² that passed our other checks, our DFT code's and VASP's sizes differed by over a quarter at 3 of 36 sites of Pd and 12 of 55 of Pt.", "At Ca, La and Pd2, a coarser mesh of k-points may change the gradient by up to a quarter, or by 0.04 × 10²¹ V/m² where it is small.", "Where the asymmetry is near 1, Vzz's sign and axis say little."]}, "run_times": {"this_property": ["Our DFT code, r²SCAN single point with electric field gradients (9 atoms, 2,250 k-points): 15 s on 16 vCPUs (Intel Xeon).", "Our DFT code, r²SCAN single point with electric field gradients (9 atoms, 980 k-points): 43 s on 4 vCPUs (Intel Xeon).", "Our DFT code, r²SCAN single point (9 atoms, 486 k-points): 41 s on 4 vCPUs (Intel Xeon).", "Together these used 9.6 vCPU-minutes."]}}